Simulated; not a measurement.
{"formula": "NaLi2USe4", "space_group": "I4/mmm", "property": "band gap", "method": {"name": "HSE06, without phonons or spin–orbit coupling", "program": "dft", "known_error": "We have no test on such magnets, and in our tests on four magnetic dioxides of actinides HSE06 missed the measured gap by 0.3 eV on average."}, "notes": ["Whether the gap is direct is judged in the zone of the magnetic cell, which is twice as large as the crystal's primitive cell and folds its bands.", "Spin–orbit coupling, which is left out, splits a partly filled f shell, and may change this gap markedly.", "The remaining notes are on the crystal's structure and ground state.", "A partly filled 5f shell has several states in r²SCAN, and a calculation can end in one that is up to 0.1 eV per atom above the lowest, with another gap and another ranking of the magnetic orders.", "The ground state's moments on uranium are the spins alone, without the orbital moments that spin–orbit coupling brings. The real moments on uranium, and their order, may be quite different, or they may vanish.", "r²SCAN puts the filled 5f levels of uranium too high and the empty ones too low, so the real gap may be much wider than r²SCAN's.", "r²SCAN can choose the wrong magnetic order, or give one to a crystal that really has none."], "structure": {"cell": {"a": 5.675, "c": 11.314}, "sites": [["Na", "2a", 0, 0, 0], ["Li", "4d", 0, 0.5, 0.25], ["U", "2b", 0, 0, 0.5], ["Se", "4c", 0, 0.5, 0], ["Se", "4e", 0, 0, 0.2669]], "relaxed_in": "r²SCAN", "starting_structure": "a calculated one from the Alexandria database"}, "values": {"band_gap_eV": 1.56, "gap_type": "indirect", "least_direct_gap_eV": 1.7, "band_gap_with_spin_orbit_eV": null}, "ground_state": {"method": "r²SCAN", "program": "dft", "energy_above_hull_meV_per_atom": 37, "band_gap_eV": 0.77, "band_gap_with_spin_orbit_eV": 0.65, "magnetic_order": "antiferromagnetic"}, "notes_on_the_results": {"notes": ["HSE06 with spin–orbit coupling isn't set up here for magnets. The change that the coupling makes in r²SCAN would leave a gap of 1.44 eV, but what it does to this partly filled shell there needn't hold in HSE06."]}, "run_times": {"this_property": ["HSE06 single point with band energies, 2 runs (16 atoms, 3×3×3 k-mesh, bands at 11 k-points, spin-polarised): 10 to 12 min each on 16 vCPUs (Intel Xeon).", "PBEsol+U single point, 2 runs (16 atoms, 8 k-points, spin-polarised): 13 to 22 s each on 4 vCPUs (Intel Xeon).", "PBEsol+U search for the lowest filling of the orbitals (16 atoms, 8 k-points, spin-polarised, light settings): 1.8 min on 4 vCPUs (Intel Xeon).", "Together these used 6.1 vCPU-hours."]}}